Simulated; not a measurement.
{"formula": "LiGaCr4S8", "space_group": "F-43m", "property": "magnetocrystalline anisotropy and orbital moments", "method": {"name": "r²SCAN with spin–orbit coupling, in the projected form, by second variation, without the spins' canting", "program": "dft", "known_error": "On insulators with first-row d³ or high-spin d⁵ ions in our tests, it missed the measured anisotropy by up to 0.35 meV per magnetic atom. On eight of those in the DFT code, second variation missed by up to 0.13 meV, which was half of that crystal's measured value, and gave the wrong sign for one with a tiny anisotropy. r²SCAN has no unique form for spins that can tilt. On 60 random magnets with small cells, in the DFT code but with older PAW data and coarser k-meshes, the spin–orbit part in its multicollinear form, which we trust less, differed from the projected form's by a median of 21%, and had the other sign for 6."}, "notes": ["In the calculated order, spins are parallel out to 3.44 Å, and opposed in 2/3 of the Cr–Cr pairs at 3.65 Å. The real crystal's pattern can be another.", "The anisotropy is for 0 K, and includes the dipolar energy. We haven't tested the orbital moments against measurements.", "An element's sites are numbered as they come in the structure.", "The remaining notes are on the crystal's structure and ground state.", "r²SCAN can choose the wrong magnetic order, or give one to a crystal that really has none."], "caution": "Some of these results are doubtful; see the notes after them.", "values": {"anisotropy_constant_MJ_per_m3": -0.051, "anisotropy_energy_meV_per_magnetic_atom": -0.02, "easy_plane_at_right_angles_to": "c", "direction_is_clear_of_the_known_error": false, "orbital_moments_μB": {"spins along c": {"Cr": -0.016}, "spins along a": {"Cr": -0.016}}}, "structure": {"cell": {"a": 10.023}, "sites": [["Li", "4a", 0, 0, 0], ["Ga", "4c", 0.25, 0.25, 0.25], ["Cr", "16e", 0.6287, 0.6287, 0.6287], ["S", "16e", 0.383, 0.383, 0.383], ["S", "16e", 0.8639, 0.8639, 0.8639]], "relaxed_in": "r²SCAN", "starting_structure": "a calculated one from the Materials Project"}, "ground_state": {"method": "r²SCAN", "program": "dft", "energy_above_hull_meV_per_atom": 0, "magnetic_order": "antiferromagnetic"}, "notes_on_the_results": {"notes": ["Spin–orbit coupling is added to the collinear state by second variation. In r²SCAN the spin moments within atomic spheres are Cr ±2.72, S2 ±0.08 μB. Without spin–orbit coupling, and on a rough k-mesh, the gap is about 1.5 eV.", "The spins come out lying in the plane at right angles to c. Along c they cost 0.0201 meV per magnetic atom more, so K = −0.051 MJ/m³. K is less than semilocal functionals usually miss by in an insulator, so which direction is easier isn't settled. The order has less symmetry than the crystal, and this is for the domain whose spins are reversed by the shortest step along [011] and kept by that along [110].", "In meV per magnetic atom, the energy along a less that along c is made of +0.0079 from spin–orbit coupling in second variation and −0.0280 from the dipolar fields between the atoms (without a sample's shape). Half the change in each element's spin–orbit energy is Li +0.0000, Ga −0.0001, Cr +0.0083, S −0.0003. That splits what two elements cause together equally between them, and would add up to the first part if second order were exact.", "Orbital moments are means over a site's atoms, projected on orthogonalised (Löwdin) atomic orbitals, in second variation, and positive where parallel to the atom's spin.", "The dipolar part is summed over the spin density of the run without spin–orbit coupling. It leaves out each atom's field on itself, taking an atom to be all the points that lie nearest to it. With touching spheres as the atoms, it would be −0.0281 meV per magnetic atom, in place of −0.0280.", "In its projected form, r²SCAN sees the spin density only along the direction that is being tested, so a tilt of the spins away from that direction has no exchange field. Symmetry lets the spins cant when they lie along some of these directions. The projected form leaves out the energy of that canting, which can exceed the whole anisotropy, and reverse its sign. Second variation in the multicollinear form, which includes canting but can also give an ion a false anisotropy, above all one of spin ½, would make the whole energy along a less that along c −0.0216 meV per magnetic atom, in place of −0.0201.", "The finest k-mesh has 256 points, with a smearing of 0.05 eV. The directions are compared by their free energies at that smearing. The PAW data and the cutoff, of 528 eV, are the defaults of the DFT code.", "The remaining notes are on the crystal's structure and ground state.", "Without a U, the gap in r²SCAN of a compound with moments on an open d shell can be several times too narrow."]}, "run_times": {"this_property": ["r²SCAN single point (28 atoms, 32 k-points, spin-polarised): 28 s on 8 vCPUs (Intel Xeon).", "NumPy and SciPy, dipolar sum over the spin density: 23 s on 8 vCPUs (Intel Xeon).", "r²SCAN single point with force-theorem magnetic anisotropy, continued from the converged state, 3 runs (28 atoms, 32 k-points, spin-polarised): from 2.1 min to 7.2 min (256-point k-mesh for the non-self-consistent bands) on 8 vCPUs (Intel Xeon), summing to 15 min.", "Together these used 2.1 vCPU-hours."]}}